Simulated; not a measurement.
{"material": "amorphous Co₅₁Fe₂₉B₂₀", "nominal_atomic_percent": {"B": 20.0, "Co": 51.0, "Fe": 29.0}, "how_its_cells_were_made": "The learned potential PET-OMat-S 1.0 cooled 4 melts of about 100 atoms (starting temperature 2500 to 2800 K) at 70 to 76 K/ps, with its pressure corrected to DFT's, to 45% of their starting temperature, and then to 300 K in a few ps. VASP, in r²SCAN at one k-point, with collinear spin from a ferromagnetic start, then relaxed each glass's atoms and volume at 0 K. So fast a quench leaves more disorder than a real glass has, and the composition may really crystallise or unmix.", "cell": "Number 2 of 4. One cell's values scatter about the glass's.", "atoms_in_the_cell": {"B": 20, "Co": 52, "Fe": 29}, "structure": {"method": "A learned potential's quench, relaxed in r²SCAN by VASP.", "cubic_cell_side_angstrom": 10.057, "positions_angstrom": {"B": [[1.59, 8.18, 4.18], [4.74, 1.4, 5.42], [3.87, 6.13, 3.93], [6.42, 8.61, 5.71], [3.31, 0.77, 9.93], [5.69, 7.72, 8.73], [0.66, 2.61, 0.5], [1.06, 5.54, 5.47], [9.03, 9.74, 0.01], [3.55, 3.09, 1.94], [2.86, 5.92, 9.12], [4.89, 5.14, 6.93], [4.78, 3.06, 4.55], [7.64, 4.52, 4.7], [0.37, 6.29, 1.91], [6.04, 8.88, 2.53], [7.31, 7.55, 2.84], [2.17, 2.6, 3.07], [1.46, 7.97, 2.36], [6.71, 2.35, 1.12]], "Co": [[8.55, 9.03, 6.11], [5.46, 3.32, 2.55], [3.46, 7.08, 7.49], [4.51, 5.63, 2.04], [1.13, 6.04, 7.43], [2.21, 2.32, 8.98], [3.97, 7.59, 10.02], [9.21, 1.23, 6.1], [1.76, 8.47, 6.57], [2.12, 6.49, 0.97], [9.24, 4.99, 5.91], [3.87, 1.66, 3.49], [3.42, 7.84, 4.99], [9.37, 5.2, 3.32], [5.48, 4.98, 4.82], [0.39, 9.6, 4.88], [3.41, 4.17, 3.64], [1.77, 6.28, 3.62], [6.86, 0.36, 0.15], [4.55, 9.91, 1.63], [7.75, 2.85, 6.96], [8.71, 0.92, 3.68], [1.17, 1.02, 7.12], [2.99, 2.73, 5.71], [9.28, 4.26, 0.73], [1.15, 1.63, 4.55], [7.38, 9.1, 4.08], [2.39, 9.18, 0.81], [3.59, 4.32, 0.3], [7.55, 2.98, 9.41], [8.53, 6.9, 7.36], [9.93, 8.74, 8.15], [4.8, 2.07, 0.41], [6.48, 0.99, 2.61], [3.88, 1.57, 7.63], [8.49, 0.6, 8.27], [6.74, 2.62, 4.53], [0.17, 2.58, 2.5], [3.24, 4.3, 7.82], [4.83, 9.63, 9.27], [0.74, 0.49, 9.7], [5.01, 5.86, 8.89], [9.1, 4.58, 8.15], [9.11, 3.03, 4.69], [6.82, 8.94, 7.73], [0.14, 8.23, 0.78], [7.93, 8.12, 9.57], [2.3, 1.71, 1.28], [6.74, 0.68, 5.89], [5.65, 7.01, 6.6], [6.95, 5.03, 6.88], [1.74, 7.71, 9.03]], "Fe": [[9.82, 6.39, 9.49], [5.36, 3.1, 6.48], [3.69, 7.84, 2.53], [8.07, 9.19, 1.78], [9.49, 7.9, 3.27], [6.85, 5.49, 2.93], [0.99, 3.55, 6.77], [8.37, 6.47, 1.38], [2.64, 9.68, 8.33], [6.07, 7.34, 1.01], [9.83, 2.47, 8.67], [1.58, 4.35, 1.84], [4.97, 9.67, 4.26], [2.46, 9.84, 3.23], [6.17, 1.29, 8.1], [1.16, 3.96, 4.32], [8.76, 1.59, 0.91], [0.03, 7.25, 5.51], [5.59, 7.32, 3.94], [6.3, 4.55, 0.75], [0.37, 0.18, 2.13], [7.94, 3.29, 2.57], [3.07, 5.39, 5.74], [1.27, 4.46, 9.39], [7.35, 5.82, 9.16], [2.87, 0.28, 5.61], [4.69, 9.32, 6.83], [5.43, 3.62, 8.7], [7.68, 6.7, 5.0]]}}, "density": {"method": "The volume that VASP's r²SCAN gave after the learned potential's quench.", "known_error": "Against 31 measured amorphous metals it was 3% high on average, and its root-mean-square error in a change was 9%.", "g_per_cm3": 8.0}}